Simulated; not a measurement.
{"formula": "PbN2I2", "space_group": "C2/m", "property": "effective masses", "method": {"name": "r²SCAN+rVV10 without spin–orbit coupling or phonons, as the bare bands' conductivity masses, averaged over each edge's carriers at 300 K", "program": "The DFT code and BoltzTraP2 26.3.1", "known_error": "Without spin–orbit coupling, masses in compounds of Tl, Pb, Bi, Po or At can be far off, and in our tests on two lead chalcogenides were about four times the measured ones or more."}, "notes": ["The layers lie in the ab plane.", "A carrier's mass is the harmonic mean over directions.", "The distance to the next band is the least at one k-point, among the states within 0.1 eV of the edge.", "Spin–orbit coupling on its heavy atoms can change the masses markedly.", "Coordinates of k are in the reciprocal axes of the conventional cell.", "The remaining notes are on the crystal's structure and ground state.", "Without spin–orbit coupling, the gap in r²SCAN+rVV10 of a halide of Tl or Pb is typically about 10% too narrow.", "With spin–orbit coupling a gap in r²SCAN+rVV10 is usually too narrow, so it needn't be nearer the real one than the gap without."], "caution": "The crystal's structure or ground state is in some doubt; see the notes after the results.", "values": {"electron_mass_mₑ": 0.44, "electron_masses_by_direction_mₑ": {"along b": 0.29, "along a": 0.3, "along c": 35}, "electron_mass_within_layers_mₑ": 0.29, "electron_density_of_states_mass_mₑ": 0.89, "effective_density_of_conduction_states_at_300_K_per_cm3": 2.1e+19, "conduction_bottom_at": "zone-boundary point k = (0, 0, 0.5)", "distance_to_the_next_conduction_band_eV": 0.72, "hole_mass_mₑ": 2.0, "hole_masses_by_direction_mₑ": {"along a": 1.2, "along b": 1.5, "along c": 35}, "hole_mass_within_layers_mₑ": 1.4, "hole_density_of_states_mass_mₑ": 8.0, "effective_density_of_valence_states_at_300_K_per_cm3": 5.7e+20, "valence_top_at": "near k = (0.31, 0.09, 0.09)", "distance_to_the_next_valence_band_eV": 0.52}, "structure": {"cell": {"a": 7.828, "b": 4.553, "c": 9.956, "beta": 91.01}, "sites": [["Pb", "2a", 0, 0, 0], ["N", "4i", 0.069, 0, 0.51], ["I", "4i", 0.3386, 0, 0.1905]], "relaxed_in": "r²SCAN+rVV10", "starting_structure": "a calculated one from the Alexandria database"}, "ground_state": {"method": "r²SCAN+rVV10", "program": "dft", "energy_above_hull_meV_per_atom": 16, "magnetic_order": "none"}, "notes_on_the_results": {"notes": ["The valence band comes within 0.02 eV of its top at a point near k = (0, 0.2, 0) too.", "The remaining notes are on the crystal's structure and ground state.", "The crystal's relaxation moved far from the starting structure."]}, "run_times": {"this_property": ["r²SCAN+rVV10 single point with band energies, 2 runs (5 atoms, 50 k-points): 6 s (bands at 1 k-point) and 13 s (bands at 82 k-points) on 4 vCPUs (Intel Xeon).", "r²SCAN+rVV10 single point with band energies, 4 runs (5 atoms, 50 k-points): from 7 s (bands at 257 k-points) to 14 s (bands at 320 k-points) on 16 vCPUs (Intel Xeon), summing to 41 s.", "BoltzTraP2, band interpolation and Boltzmann transport (5 atoms, 2 bands, 591 irreducible k-points): 5 s on 4 vCPUs (Intel Xeon).", "Together these used 13 vCPU-minutes."]}}